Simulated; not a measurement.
{"formula": "NbVMn4", "space_group": "F-43m", "property": "altermagnetism and spin splitting", "method": {"name": "r²SCAN", "program": "dft", "known_error": "Its classing of a given order agreed with a second analysis for all 137 antiferromagnets in our tests, so it is as sure as the calculated order and structure."}, "notes": ["The remaining notes are on the crystal's structure and ground state.", "r²SCAN can give a metal moments that are too large, or that the real one lacks, and can choose the wrong order."], "caution": "The crystal's structure or ground state is in some doubt; see the notes after the results.", "structure": {"cell": {"a": 6.918}, "sites": [["Nb", "4a", 0, 0, 0], ["V", "4c", 0.25, 0.25, 0.25], ["Mn", "16e", 0.6239, 0.6239, 0.6239]], "relaxed_in": "r²SCAN", "starting_structure": "a calculated one from the Alexandria database"}, "values": {"is_altermagnet": false, "largest_spin_moment_within_a_sphere_μB": 2.63}, "ground_state": {"method": "r²SCAN", "program": "dft", "energy_above_hull_meV_per_atom": 148, "magnetic_order": "antiferromagnetic"}, "notes_on_the_results": {"notes": ["In the calculated order, spins are opposed in 2/3 of the Mn–Mn pairs at 2.43 Å and in none at 2.47 Å. The real crystal's pattern can be another.", "It isn't an altermagnet, since a translation takes one spin's atoms to the other's, which makes the two spins' bands the same at every k-point. None of the orders that were searched is one.", "The remaining notes are on the crystal's structure and ground state.", "In its magnetic order, a distortion shifts atoms by up to 0.04 Å, which is averaged out in the structure that is given."]}}